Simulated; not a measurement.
{"formula": "NiTa2O6", "space_group": "P4_2/mnm", "property": "relaxed structure and ground state", "method": {"name": "vdW-DF3-opt2", "program": "VASP 6.6.1", "in_general": "The crystal is relaxed with density functional theory in VASP, a plane-wave PAW code, using vdW-DF3-opt2, a nonlocal van der Waals functional, with spin. DFT starts from a learned potential's guess (PET-MAD or PET-OMat) where that lies near the starting structure, and from the starting structure too where the guess goes far. A few collinear magnetic orders are tried wherever a moment survives, and the relaxation keeps the starting symmetry unless such an order lowers it. All this is at 0 K, for perfectly ordered crystals, without zero-point energy, spin–orbit coupling or a Hubbard U. VASP gives the energies, forces and stresses, and our own optimiser moves the atoms and the cell, with the stress corrected for the finite cutoff.", "caveats": ["This functional's exchange is a GGA's, which makes a magnetic insulator's gap far too narrow, or closes it. In our test rev-vdW-DF2 gave NiCl₂ 1.0 eV, where HSE06 gave 4.2."]}, "notes": ["This functional's exchange is a GGA's, which makes a magnetic insulator's gap far too narrow, or closes it. In our test rev-vdW-DF2 gave NiCl₂ 1.0 eV, where HSE06 gave 4.2."], "structure": {"cell": {"a": 4.742, "c": 9.078}, "sites": [["Ni", "2a", 0, 0, 0], ["Ta", "4e", 0, 0, 0.3311], ["O", "4f", 0.308, 0.308, 0], ["O", "8j", 0.2974, 0.2974, 0.3272]], "relaxed_in": "vdW-DF3-opt2", "starting_structure": "a measured one from the Crystallography Open Database", "before_relaxation": {"space_group": "P4_2/mnm", "cell": {"a": 4.722, "c": 9.15}, "sites": [["Ni", "2a", 0, 0, 0], ["Ta", "4e", 0, 0, 0.3316], ["O", "4f", 0.307, 0.307, 0], ["O", "8j", 0.297, 0.297, 0.327]]}}, "values": {"volume_Å3_per_atom": 11.34, "density_g_per_cm3": 8.4, "formation_energy_eV_per_atom": -2.541, "band_gap_eV": 1.33, "least_direct_gap_eV": 1.36, "magnetic_order": "antiferromagnetic", "net_spin_moment_μB_per_formula_unit": 0.0, "largest_atomic_spin_moment_μB": 1.52}, "measured": ["Measured at an unlisted temperature: a = 4.722 Å and c = 9.150 Å (Müller-Buschbaum and Wichmann, Zeitschrift für anorganische und allgemeine Chemie, 1986; COD 2002356). The relaxed volume is 0.1% larger. In the measured cell, the relaxed fractional coordinates put every atom within 0.01 Å of its measured place."], "notes_on_the_results": {"notes": ["Relaxed NiTa₂O₆: space group P4_2/mnm, 18 atoms in the primitive cell, 11.34 Å³ per atom, 8.40 g/cm³", "Neighbours: Ni has 6 O (2 at 2.07 and 4 at 2.08 Å) [NiO₆ octahedron, angles 82 to 98°]. Ta has 6 O (2 at 1.98, 2 at 1.99 and 2 at 2.00 Å) [TaO₆ octahedron, angles 80 to 97°]. O1 has 2 Ta at 2.00 Å and 1 Ni at 2.07 Å. O2 has 2 Ta at 1.98 and 1.99 Å and 1 Ni at 2.08 Å. The shortest Ni–Ta distance is 3.01 Å and Ta–Ta 3.07 Å.", "Formation energy: −2.541 eV per atom, from ferromagnetic fcc Ni (space group Fm-3m), bcc Ta (space group Im-3m) and O₂ molecules.", "Magnetism: antiferromagnetic, with no net moment. Spins are opposed in half of the Ni–Ni pairs at 4.74 Å and in half at 5.64 Å. The spins form (100) layers 2.4 Å apart, two up and two down. The moments within atomic spheres, whose radii are about 0.4 of each atom's shortest bond and so grow with it, are Ni ±1.52, O1 ±0.03, O2 ±0.05 μB.", "This is the lowest state found from six collinear starts. On the structure relaxed from parallel spins, rougher runs with fewer k-points give the states these energies in meV per Ni, by the share of Ni–Ni pairs that are opposed: this order (half at 4.74 Å and half at 5.64 Å), −17.6; none at 4.74 Å and all at 5.64 Å, −1.3; none at 4.74 Å and half at 5.64 Å, −1.0; parallel, 0; all at 4.74 Å and half at 5.64 Å, +0.1. With the full k-points, and relaxed only where that promised a gain, this state lies 17.2 meV per Ni below parallel spins. Relaxing this order promised next to no gain, so its structure is the one to which the parallel start relaxed. The list leaves out the state without moments, which lies at +776.", "Band gap (vdW-DF3-opt2): 1.33 eV, indirect. The least direct gap is 1.36 eV. That is in the zone of the magnetic cell, which is twice as large as the crystal's primitive cell and folds its bands."]}, "run_times": {"this_calculation": ["VASP, vdW-DF3-opt2 single point, 12 runs: from 77 s (18 atoms, 32 k-points, spin-polarised, light settings) to 11 min (36 atoms, 64 k-points, spin-polarised) on 32 vCPUs, summing to 49 min.", "The learned potential PET-OMat, finite-difference Hessian to precondition DFT's relaxation (18 atoms): 14 s on 4 vCPUs (Intel Xeon).", "VASP, vdW-DF3-opt2 relaxation (18 atoms, 75 k-points, spin-polarised, 4 steps): 4.6 min on 32 vCPUs (AMD EPYC).", "VASP, vdW-DF3-opt2 single point with band energies (36 atoms, 64 k-points, bands at 105 k-points, spin-polarised): 52 min on 32 vCPUs (AMD EPYC).", "Together these used 56 vCPU-hours."]}}